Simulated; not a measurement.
{"formula": "Ba2HIO6", "space_group": "Cm", "property": "orbital make-up of the electronic states", "method": {"name": "r²SCAN, with Löwdin's projections of the states", "program": "our DFT code", "known_error": "In our tests on 61 crystals, our DFT code and VASP agreed within 0.05 eV on a centre and 1 point on a share nine times in ten, but another choice of orbitals often changes a share by 10 to 60% of itself, and typically moves a centre by 0.1 eV, or by 0.3 for an early metal's d and 0.7 for a metal's p."}, "notes": ["Our DFT code projects the states on free atoms' orbitals, made orthogonal by Löwdin's method, and our own script averages over energy, so counts and shares are approximate.", "A shell's centre is the mean energy of the middle 80% of its filled states, over all its element's atoms, and its marks are the means around their 10% and 90% points. Its count includes its share of the bonds, so a formally empty shell has one too.", "What a shell has below the lowest energy that is counted, as in the 2s bands of N, O and F, is left out, so its count can be short.", "Energies are from the valence-band top, and states are counted down to −12 eV, or −17 for Ba 5p. A shell may have gaps between its marks, so its centre is a mean and needn't be a level. Weight in a distant band can pull a mark far out, and the centre too.", "The shares of the highest filled and the lowest empty state are means over any states that are degenerate with them. Those within 0.3 eV can differ, since a flatter band nearby can outweigh that state.", "The empty d shell of Ba is projected on for the shares, and not for the counts.", "The d shell of Ba is wide enough to take in part of the neighbours' states, so its weight in the filled states can be too high.", "These states are calculated without spin–orbit coupling, which would split Ba 5p and I 5p.", "The remaining notes are on the crystal's structure and ground state.", "The gap in r²SCAN is typically 20 to 30% too narrow, by our tests."], "caution": "Some of these results are doubtful; see the notes after them.", "values": {"filled_shells": {"Ba 5p": {"electrons_per_atom": 5.9, "centre_eV": -10.36, "lower_mark_eV": -10.7, "upper_mark_eV": -9.3}, "H 1s": {"electrons_per_atom": 0.3, "centre_eV": -6.36, "lower_mark_eV": -9.7, "upper_mark_eV": -3.9}, "I 5p": {"electrons_per_atom": 1.5, "centre_eV": -5.5, "lower_mark_eV": -7.1, "upper_mark_eV": -4.5}, "O 2p": {"electrons_per_atom": 5.1, "centre_eV": -1.99, "lower_mark_eV": -5.8, "upper_mark_eV": -0.4}}, "shares_within_0.3_eV_of_the_valence_band_top_percent": {"O 2p": 96, "Ba 5d": 2, "the rest": 2}, "shares_within_0.3_eV_of_the_conduction_band_bottom_percent": {"O 2p": 50, "H 1s": 3, "I 5p": 2, "Ba 5d": 1, "the rest": 45}, "shares_of_the_highest_filled_state_percent": {"O 2p": 98, "the rest": 1}, "shares_of_the_lowest_empty_state_percent": {"O 2p": 47, "H 1s": 3, "I 5p": 2, "the rest": 48}}, "structure": {"cell": {"a": 7.99, "b": 8.792, "c": 5.618, "beta": 131.55}, "sites": [["Ba", "4b", 0, 0.2373, 0], ["H", "2a", 0.2187, 0, 0.6111], ["I", "2a", 0.4989, 0, 0.4946], ["O", "2a", 0.2037, 0, 0.4246], ["O", "2a", 0.2894, 0, 0.048], ["O", "2a", 0.6564, 0, 0.9266], ["O", "2a", 0.748, 0, 0.541], ["O", "4b", 0.4804, 0.2125, 0.4869]], "relaxed_in": "r²SCAN", "starting_structure": "a calculated one from the Alexandria database"}, "ground_state": {"method": "r²SCAN", "program": "our DFT code", "energy_above_hull_meV_per_atom": 1, "magnetic_order": "none"}, "notes_on_the_results": {"notes": ["The highest energy at which Ba 5p holds most of the states is −9.84 eV, with no empty range between that and the next filled states.", "The rest of the states lies in shells that aren't named, such as most elements' outer s, or in no orbital, as between the atoms. At the conduction-band bottom it is so large that the named shells are a poor description. Most metals' empty p shells aren't projected on, so their neighbours' counts and shares take in part of that weight."]}, "run_times": {"this_property": ["Our DFT code, r²SCAN single point with density of states, 2 runs (10 atoms, 150 k-points, 1,573-point k-mesh for the density of states): 33 to 34 s each on 16 vCPUs (AMD EPYC).", "Of these, the runs added for the analysis of the shells (methods run: r²SCAN) used 9.1 vCPU-minutes.", "Of these, the runs added for the analysis of the band edges (methods run: r²SCAN) used 8.8 vCPU-minutes.", "A calculation may also rest on runs that weren't added for it."]}}